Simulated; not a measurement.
{"formula": "LaGaOS2", "space_group": "Pbcm", "property": "point defect", "of": {"defect": "S on O's site"}, "method": {"name": "DD-RSH-CAM supercell at one k-point, with the atoms held where r²SCAN left them after a search in PBEsol, and corrected for its size", "program": "VASP 6.6.1, with our DFT code for the band gap and the permittivities, and pydefect 0.10.1 for the correction"}, "notes": ["Charges from +2 to −2 were calculated, in a supercell of 80 atoms whose images lie 11.6 Å apart. There, at one mean-value k-point, away from Γ, VASP relaxed 14 defect structures with PBEsol, and then, with r²SCAN, the best at each charge that the defect held. A relaxation stops, often at its first step in the second functional, once it is predicted to gain under 4 meV more in the first or 8 meV in the second, and that gain is counted. One that runs out of steps may have up to 50 meV left. The size correction (after Kumagai and Oba) uses a static permittivity of 16 to 33 by axis.", "An electron that might trap itself beside it wasn't sought. Only the nearest neighbours are listed, so longer bonds may be left out.", "In our tests on nine oxides of Zn, Cd or main-group metals, DD-RSH-CAM's gap was always wider than the measured one, by 0.7 eV on average. So this gap may be too wide, and levels may lie nearer one edge or both than is given.", "The remaining notes are on the crystal's structure and ground state.", "A real form can lie above another if it is made at high pressure or temperature. DFT can also misrank two forms, as r²SCAN puts rutile above anatase, and hcp Co above bcc.", "The gap in r²SCAN is typically 20 to 30% too narrow, by our tests."], "caution": "Some of these results are doubtful; see the notes after them.", "values": {"host_band_gap_eV": 3.42, "stable_charges": null, "transition_levels": [{"charges": "+1/0", "above_valence_band_eV": null, "below_conduction_band_eV": null}]}, "structure": {"cell": {"a": 5.791, "b": 11.51, "c": 5.574}, "sites": [["La", "4d", 0.1501, 0.1075, 0.25], ["Ga", "4d", 0.4815, 0.8351, 0.25], ["O", "4c", 0.3758, 0.25, 0], ["S", "4d", 0.0999, 0.8452, 0.25], ["S", "4d", 0.3427, 0.5096, 0.25]], "relaxed_in": "r²SCAN", "starting_structure": "a calculated one from the Materials Project"}, "ground_state": {"method": "r²SCAN", "program": "our DFT code", "energy_above_hull_meV_per_atom": 13, "magnetic_order": "none"}, "notes_on_the_results": {"notes": ["VASP then ran DD-RSH-CAM on two of the defect's structures and on the perfect cell, with the atoms held. Those are the states that were stable in r²SCAN or might become so, and the hybrid hasn't tested any other charge. The valence-band top is the perfect cell's highest level, moved by r²SCAN's step from its k-point to the true top, and the gap of 3.4 eV is DD-RSH-CAM's by our DFT code. DD-RSH-CAM's share of exact exchange falls from 100% at short range to 16% at long range, which is the inverse of the crystal's electronic permittivity, and is half way between at 0.4 Å.", "The study in r²SCAN has these doubts. A hole traps itself beside it by 0.39 eV, and in the perfect crystal by 0.31 eV, so the defect hardly binds it, and the energy and levels at a charge of +1 aren't counted. The hybrid ran only on its structures, so a level beside a charge of +1 isn't settled here either.", "As the Fermi level rises through the gap, the defect's charge seems to go from +1 to 0. (+1/0) isn't settled, and came out 0.48 eV above the valence-band top and 2.94 eV below the conduction-band bottom. No negative state was found to be stable in the gap.", "Counting from the valence-band top, the study from r²SCAN's energies, in HSE06's gap of 3.0 eV, has (+1/0) at 0.39 eV. That puts (+1/0) 2.65 eV below HSE06's conduction-band bottom. That study's energy at a charge of +1 isn't plain r²SCAN's, whose self-interaction tends to spread a carrier. The trapped hole's energy is taken from its orbital, as calculated in the same structure without that carrier. Not all of that study's levels are settled.", "At a charge of 0, it has 2 Ga at 2.23 Å and 2 La at 2.76 Å, where O had 2 Ga at 1.89 Å and 2 La at 2.52 Å. At a charge of +1, with one unpaired electron and 82% of the atoms' spin on two S, it has 2 Ga at 2.21 to 2.24 Å and 2 La at 2.76 Å, where O had 2 Ga at 1.89 Å and 2 La at 2.52 Å.", "With self-interaction taken out, the study in r²SCAN traps a hole 0.39 eV from the valence-band top, at a charge of +1. Methods can differ by half an eV or more on such a carrier, even on one structure.", "Much of the conduction-band bottom lies on La, whose 4f levels r²SCAN misplaces, so the defect's levels are less sure than usual.", "The remaining notes are on the crystal's structure and ground state.", "The crystal lies 13 meV per atom above another structure of this formula, one built by analogy with a form of LaGaOSe₂, in space group Pca2_1."], "on_the_method": {"known_error": "This sort of defect wasn't checked systematically, but donors' levels deeper than 0.1 eV were 0.4 eV from measured ones on average, and anion vacancies' 0.2 eV."}}, "run_times": {"this_property": ["Our DFT code, r²SCAN DFPT permittivity and Born charges with their ground state (20 atoms, 48 k-points, further k-points of its own for the field's response): 25 s on 16 vCPUs (AMD EPYC).", "Our DFT code, RPA@r²SCAN dielectric matrix at one q-point with its ground state (20 atoms, 2 k-points, 1,550 empty bands, 150 eV screening cutoff): 52 s on 16 vCPUs (Intel Xeon).", "Our DFT code, DD-RSH-CAM single point (20 atoms, 24 k-points): 1.8 min on 16 vCPUs (Intel Xeon).", "Our DFT code, DD-RSH-CAM's screened stand-in single point with band energies (20 atoms, 24 k-points, bands at 3 k-points): 5.0 min on 16 vCPUs (Intel Xeon).", "Our DFT code, r²SCAN single point (20 atoms, 24 k-points): 19 s on 4 vCPUs (Intel Xeon).", "Our DFT code, HSE06 single point with band energies (20 atoms, 24 k-points, bands at 3 k-points): 2.1 min on 16 vCPUs (AMD EPYC).", "Our DFT code, r²SCAN single point with band energies (20 atoms, 64 k-points, bands at 4 k-points): 35 s on 4 vCPUs (Intel Xeon).", "Our DFT code, r²SCAN DFPT Γ-point phonons, permittivity and Born charges with their ground state (20 atoms, 48 k-points, further k-points of its own for the field's response): 75 s on 16 vCPUs (AMD EPYC).", "pydefect, finite-size charge corrections, 20 runs: 2 to 7 s each on 4 vCPUs, summing to 62 s.", "Its runs, timed or not, include those on the perfect crystal, and the semilocal search for the defect's structures."]}}